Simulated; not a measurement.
{"formula": "Cu2AlCl6", "space_group": "Ibam", "property": "relaxed structure and formation energy", "method": {"name": "r²SCAN+rVV10", "program": "dft"}, "notes": ["The hull is built from a list of measured and predicted phases of these elements, in the same method. Most of those were relaxed by a learned potential and then loosely by DFT, which in a few left the potential's cell as it was.", "In our tests the cohesive energies of 22 transition metals missed by 0.4 eV per atom on average, and a compound carries its elements' errors in proportion.", "The states at the Fermi level are averaged over about 0.1 eV.", "A label such as Cl1 counts that element's sites, in the structure's order.", "The formation energy is relative to fcc Cu, fcc Al and Cl₂ molecules.", "r²SCAN binds monovalent Cu in halides too weakly against divalent Cu and the metal, by 0.3 to 0.5 eV for each Cu atom in our tests against measurement. So it makes the real CuCl, CuBr and CuI unstable, and halides with less Cu too stable.", "Without a U, r²SCAN+rVV10 can turn an insulating oxide or halide with moments into a metal.", "r²SCAN+rVV10 can give a metal moments that are too large, or that the real one lacks, and can choose the wrong order."], "caution": "Some of these results are doubtful; see the notes after them.", "values": {"formation_energy_eV_per_atom": -1.194, "energy_above_hull_meV_per_atom": 47, "cohesive_energy_eV_per_atom": 3.4, "band_gap_eV": 0.0, "states_at_fermi_level_per_eV_per_atom": 0.37, "unenhanced_sommerfeld_coefficient_mJ_per_K2_per_mol_of_atoms": 0.88, "density_g_per_cm3": 2.78, "volume_Å3_per_atom": 24.31, "magnetic_order": "ferromagnetic", "kind_of_order_is_decided_in_this_method": false, "net_moment_μB_per_formula_unit": 1.0, "dimensions_of_bonding": 3, "is_polar": false, "nearest_neighbours_Å": {"Al–Cl": 2.16, "Cu–Cl": 2.2}, "neighbours": {"Cu": "4 Cl (1 at 2.20, 1 at 2.21 and 2 at 2.39 Å) [CuCl₄ tetrahedron, angles 103 to 133°]", "Al": "4 Cl at 2.16 Å [AlCl₄ tetrahedron, angles 103 to 118°]", "Cl1": "2 Cu at 2.20 and 2.21 Å (96° apart)", "Cl2": "1 Al at 2.16 Å and 1 Cu at 2.39 Å (Al–Cl–Cu 116°)"}, "shortest_distances_of_other_pairs_Å": {"Cu–Cu": 3.28, "Cu–Al": 3.85}, "lowest_mixture_of_other_formulas": [{"formula": "AlCl3", "space_group": "C2/m", "share_of_atoms": 0.444, "formation_energy_eV_per_atom": -1.856, "structure_is_from": "the Materials Project"}, {"formula": "Cu3Cl4", "space_group": "I-42m", "share_of_atoms": 0.389, "formation_energy_eV_per_atom": -0.725, "structure_is_from": "OQMD"}, {"formula": "CuCl2", "space_group": "C2/m", "share_of_atoms": 0.167, "formation_energy_eV_per_atom": -0.804, "structure_is_from": "the Materials Project"}], "energy_above_that_mixture_meV_per_atom": 47}, "structure": {"cell": {"a": 6.003, "b": 12.098, "c": 12.053}, "sites": [["Cu", "8j", 0.0661, 0.1956, 0], ["Al", "4a", 0, 0, 0.25], ["Cl", "8j", 0.2183, 0.3615, 0], ["Cl", "16k", 0.2231, 0.106, 0.1584]], "relaxed_in": "r²SCAN+rVV10", "before_relaxation": {"source": "a calculated one from the Alexandria database", "space_group": "C2/c", "cell": {"a": 13.74, "b": 13.035, "c": 6.535, "beta": 117.3}, "sites": [["Cu", "8f", 0.2382, 0.0621, 0.4365], ["Al", "4e", 0, 0.2612, 0.25], ["Cl", "8f", 0.0972, 0.3558, 0.5465], ["Cl", "8f", 0.0984, 0.1664, 0.143], ["Cl", "8f", 0.2332, 0.0862, 0.7658]]}}, "notes_on_the_results": {"notes": ["DFT reaches this structure both by itself and after a learned potential has taken the relaxation's first steps. No distortion of lower symmetry was looked for, except any that an order of spins or orbitals brings, so the crystal may be unstable against one.", "The crystal's relaxation began in space group C2/c with 18 atoms in the primitive cell, and ended within 0.03 Å of the higher symmetry of space group Ibam.", "Through its 4 Cl, Cu shares corners with 2 Cu (Cu–Cl–Cu 96°) and 2 Al. Through its 4 Cl, Al shares corners with 4 Cu.", "No other structure of this formula was found to lie lower.", "The magnetic order is undecided, since the lowest states are too close to rank with confidence."], "on_the_method": {"known_error": "On compounds with a large volume per atom in our tests, it missed measured formation enthalpies by 0.06 eV per atom and volumes by 1.7% on average. Its competing phases and elements may have used any of our builds. Put on one zero, their energies agreed within 0.13 meV per atom in nine of ten, but about one magnetic run in fifty ended in another state."}}, "run_times": {"relaxation_and_ground_state": ["The learned potential PET-MAD, first guess at the structure, which DFT may not use (18 atoms): 13 s on 4 vCPUs (Intel Xeon).", "r²SCAN+rVV10 single point, 19 runs: from 5 s (18 atoms, 75 k-points, light settings) to 38 s (18 atoms, 75 k-points, spin-polarised, light settings) on 16 vCPUs, summing to 6.9 min.", "r²SCAN+rVV10 relaxation, 10 runs (18 atoms): from 22 s (81 k-points, 6 steps) to 77 s (192 k-points, spin-polarised, 2 steps) on 16 vCPUs, summing to 7.6 min.", "r²SCAN+rVV10 single point with band energies, 2 runs (18 atoms, 192 k-points, spin-polarised): 35 s (bands at 5 k-points) and 85 s (bands at 160 k-points) on 16 vCPUs (Intel Xeon).", "Together these used 4.4 vCPU-hours."]}}